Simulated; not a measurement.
{"film": "amorphous In–Zn oxide (In:Zn = 5:1)", "defect": "one H in an oxygen vacancy", "series": "Single H atoms in oxygen vacancies in amorphous In–Zn oxide (In:Zn = 5:1), from site to site", "method": "Plane-wave PAW DFT in our DFT code, at the one k-point (¼, ¼, ¼) and at the film's own fixed lattice. r²SCAN found the structures, with the middle of a smooth cutoff at 330 eV in the searches and then at 540 eV. HSE06, DD-PBE0 and HISS are single points at those structures, at 510 eV. DD-PBE0 has 1/ε∞ = 0.244 of exact exchange, by the film's calculated ε∞, and HISS is a double range-separated hybrid. An even number of electrons was relaxed without spin, and then tested for a lower magnetic state in r²SCAN, but in the hybrids only at saddles with a narrow gap. \"HSE06, relaxed\" is no single point, but has each structure converged again in HSE06. At each charge DFT relaxed starting structures about the site, and for a full shell that stayed there a learned potential proposed more. The lowest form at the site was taken, which needn't be the lowest in the cell. Where hops were searched, it then settled, step by step, into any lower minimum that it reaches with its electrons kept, either over less than 0.2 eV or, if that minimum is no hop away, by a way no higher than its lowest hop. Values are for the settled form unless they say otherwise. Only forms with the H on metal were searched, and a hydroxyl beside trapped electrons may lie lower. Further electrons count as the defect's if a metal within 4.2 Å of the H has a good share of them, so their trap may be a new bond beside it. Some starts at −1 moved metals or an O by 1 to 3 Å to make room for one, and how fast such a form arises is unknown. The learned potential followed up only the first round of those starts, and only where that gave a new or lower form. A formation energy has the Fermi level at the conduction edge, counts O from ½O₂ and H from ½H₂ at rest, and has Kumagai and Oba's correction for a charge's images. A level (q/q′) is the Fermi level at which those charges tie. Levels are counted from the same method's conduction edge in the perfect cell, with its atoms at rest, so a negative one is in the gap and a positive one in the band. That edge is at Γ, from a 2×2×2 mesh. Electrons that spread over more than a quarter of the atoms are the band's, and give no value. Atoms' shares and charges, lengths and harmonic wavenumbers are r²SCAN's. A free energy adds the ideal gas and three modes for each atom that comes or goes, and no other change in the film's vibrations or edges. To see whether the glass itself had relaxed, each full shell's form was undone, with any missing O put back in the best of up to 25 holes. A form one hop away wasn't, and may include such a gain. It's the end of one of the lowest few hops, and others may end lower. In, Ga and Zn count as bonded to O within 2.65, 2.35 and 2.5 Å, and to H within 2.45, 2.2 and 2.25. A bond to O is broken or made if it passes that by 0.15 Å on both sides. Coordinates are in Å from the O, the vacant site, the H or the middle of two H.", "film's_making": "The film is modelled by 7 cubic, periodic and stoichiometric cells of 174 atoms, with no surface and no hydrogen of their own. A learned potential cooled each from a melt, at 30 K/ps from 1,900 to 700 K, at no pressure. Most compositions were cooled more slowly, but those like this one then tend to crystallise. 1 more of this film's cells was dropped for beginning to crystallise. r²SCAN relaxed the cells to zero pressure, though a cube keeps a shear stress of about 1 GPa, and aged them: it put a vacancy (neutral, and +2) or a proton at each O, or a hydride beside each metal atom, relaxed, undid that and relaxed again, and kept any form that was over 0.04 eV lower with no O–O or metal–metal bond. A wider search can still find lower ones. A sputtered or ALD film isn't made so, and its structure may differ.", "known_errors": "At 34 sites r²SCAN's search was repeated with twice the effort and another seed. Of their 60 forms, 49 kept their energy within 0.05 eV. Seven came out lower, by up to 0.4 eV (about 30% of r²SCAN's gap), and four higher, by up to 0.75. Forms in five compositions were relaxed again in cells eight times as large, in r²SCAN at the lower cutoff and with no new search. Some bare vacancies then gave their electrons to the band, and fell by 0.4 to 1.5 eV (30% of r²SCAN's gap or more), so the small cell can hold forms that a film wouldn't. They were all three neutral ones whose filled level lay within 0.3 eV of the conduction edge, three of 13 from there to 0.7, and seven of nine at +1 within 0.6, but none of 13 deeper forms. With electrons kept at the defect, 39 levels moved by 0.05 eV (root mean square; 4% of that gap), and 81 formation energies by 0.06, but 20 others, in which more than five atoms move over 0.5 Å, by 0.18 (15%). At the same structures, 16 r²SCAN levels differed in VASP by 0.04 eV, and 40 formation energies by 0.07 (root mean squares; 3 and 5% of the gap). From each method's conduction edge, 29 levels lay on average 0.57 eV higher in r²SCAN than in the RPA with G₀W₀'s edge, and 0.40 higher in HSE06 (19 and 14% of G₀W₀'s gap). DD-PBE0's and HISS's differed from the RPA's by 2 and 5% of it (root mean squares), though their gaps are 17% wider. Those tests were made before starts that rearrange the film were added at −1. With about twice the starts, that form's energy then stayed within 0.05 eV at 11 of 16 sites, fell at two, by up to 0.7 eV (about half of r²SCAN's gap), and rose at three, by up to 0.5. In cells eight times as large, 20 forms with two electrons trapped beside one H were relaxed again too. Five of the nine whose filled level lay over r²SCAN's conduction edge or within 0.3 eV of it gave them to the band, but none of 11 deeper ones. With their electrons kept, their levels moved by 0.05 eV (root mean square; 3% of r²SCAN's gap). ", "lab_check": "We found no measured thermodynamic level or formation energy of this defect in an amorphous film, so those and their trends with composition are unchecked. In crystalline ZnO, r²SCAN makes H on an O site a shallow donor, as is observed. Five of hydrogen's harmonic wavenumbers in crystalline ZnO and In₂O₃ were 5.3% from measured ones in r²SCAN (root mean square, with the stretches' anharmonicity taken out), which just misses our bar of 5%. This defect's two were 8% low and 5% high. HSE06's gap of amorphous InGaZnO₄ is 21% under measured ones, and DD-PBE0's and HISS's are 8 to 9% over.", "cell": {"atoms": "In60 Zn12 O102", "side_Å": 13.26, "film's_density_g/cm³": 6.63}, "site": "cell 7, site 89 (In4), an O that was chosen at random, apart from its cell's others", "that_O_in_the_perfect_film": {"its_metals_(and_how_many_O_each_has)": "In at 2.08 Å (6 O), In at 2.17 Å (6 O), In at 2.28 Å (5 O), In at 2.29 Å (6 O)", "Bader_charge_e": -1.29, "electron's_potential_energy_over_the_mean_at_O_eV": -0.2, "atoms_within_3.5_Å_xyz": "O 0.00 0.00 0.00; In 1.94 0.75 0.15; In -0.65 -0.10 2.06; In -1.19 1.94 -0.18; In -0.83 -1.25 -1.73; O -2.09 0.44 -1.48; O 0.87 2.84 -0.01; O 0.29 -2.37 1.82; O 1.08 1.18 2.55; O -1.60 1.81 1.87; O -2.37 -1.21 1.57; O 2.79 -1.10 0.81; O 2.54 0.84 -1.88; In 1.77 -2.81 0.24; O 0.87 -1.35 -2.95; O -0.02 -3.28 -0.79; O -2.50 -2.25 -0.81; Zn -3.44 -0.56 -0.16"}, "cell's_gap_eV": {"r²SCAN": 0.7, "HSE06": 1.76, "DD-PBE0": 2.39, "HISS": 2.64, "HSE06, relaxed": 1.83}, "calculated_static_permittivity_in_the_correction": 15.4, "charges": [{"charge": "+1", "starting_structures": "28", "hydrogen_is": "H on metal", "hydrogen": [{"nearest_O_Å": 2.421, "its_metals": "In at 1.90 Å (5 O), In at 1.91 Å (4 O)", "Bader_charge_e": -0.44}], "from_the_chosen_site_Å": 0.48, "film's_change": {"furthest_move": "In by 0.99 Å", "move_over_0.5_Å": "2 In and 3 O", "bonds_broken": "2 In–O and 1 Zn–O", "bonds_made": "3 In–O and 1 Zn–O"}, "atoms_within_3.5_Å_xyz": "H 0.00 0.00 0.00; In 1.70 0.84 -0.14; In -0.87 0.21 1.69; O -1.71 0.55 -1.62; O 0.96 1.38 2.11; In -0.91 -1.33 -2.25; O 0.19 -2.42 1.38; O 2.63 -1.01 0.45; O -2.44 -1.05 1.15; O 1.94 0.71 -2.17; In -1.66 2.56 -0.39; O 0.57 3.00 -0.41; O -1.77 2.11 1.66; In 1.67 -2.75 -0.18; O -0.13 -3.15 -1.24; In -1.59 -3.05 0.37", "H's_wavenumbers_cm⁻¹": [1330, 1061, 603], "formation_energy_eV": {"r²SCAN": 2.45, "HSE06": 2.41, "DD-PBE0": 2.69, "HISS": 3.05, "HSE06, relaxed": 2.47}, "of_which_the_images'_correction_in_r²SCAN_eV": 0.07, "a_lower_form_one_hop_away": {"hop": "from H on metal to a hydroxyl", "barrier_in_r²SCAN_eV": 0.75, "formation_energy_eV": {"r²SCAN": 1.85, "HSE06": 1.82, "DD-PBE0": 2.12, "HISS": 2.84}}, "to_add_for_a_free_energy_eV": {"for its H, against 0.05 bar of H₂": {"100 °C": 0.3}, "note": "Those two gases can't be in equilibrium together. In H₂, water sets a far lower potential for O, which wasn't calculated."}}, {"charge": "0", "starting_structures": "2, of which 1 gave electrons to the conduction band", "hydrogen_is": "H on metal", "hydrogen": [{"nearest_O_Å": 2.615, "its_metals": "In at 1.91 Å (4 O), In at 1.96 Å (5 O)", "Bader_charge_e": -0.47}], "trapped_electrons": {"of_the_highest_filled_level": "In with 3 O has 27% (and gains 0.54 e)"}, "from_the_chosen_site_Å": 0.75, "film's_change": {"furthest_move": "O by 2.16 Å", "move_over_0.5_Å": "8 O and 3 In", "bonds_broken": "4 In–O", "bonds_made": "4 In–O and 1 Zn–O"}, "trapped_electrons'_Kohn–Sham_level_eV": {"r²SCAN": 0.06, "HSE06": -0.38, "DD-PBE0": -0.98, "HISS": -0.95, "HSE06, relaxed": -0.41}, "formation_energy_eV": {"r²SCAN": 4.38, "HSE06": 4.24, "DD-PBE0": 4.25, "HISS": 4.64, "HSE06, relaxed": 4.24}}, {"charge": "−1", "starting_structures": "57, of which 52 gave electrons to the conduction band and 2 trapped their charge elsewhere in the film", "hydrogen_is": "H on metal", "hydrogen": [{"nearest_O_Å": 2.622, "its_metals": "In at 1.84 Å (4 O), In at 2.18 Å (4 O)", "Bader_charge_e": -0.49}], "trapped_electrons": {"of_the_highest_filled_level": "In with 3 O has 15% (and gains 0.65 e), In with 4 O has 12% (and gains 0.56 e)", "closest_of_those_metals": "In–In at 2.97 Å, against 3.33 in the perfect film"}, "from_the_chosen_site_Å": 1.13, "film's_change": {"furthest_move": "O by 2.19 Å", "move_over_0.5_Å": "9 O and 2 In", "bonds_broken": "4 In–O and 1 Zn–O", "bonds_made": "4 In–O and 2 Zn–O"}, "atoms_within_3.5_Å_xyz": "H 0.00 0.00 0.00; In -1.08 -0.15 -1.48; In 1.33 1.55 0.75; In 1.37 -2.01 0.48; O -0.34 -2.54 -0.55; O 2.33 -0.34 1.38; O 1.81 1.65 -1.26; O -2.10 1.67 -0.80; O 0.61 -0.57 -2.73; O 0.01 -1.90 2.17; In -1.76 -2.17 1.06; O -2.75 -1.13 -0.45; In -0.95 1.31 2.64; O -2.45 -0.08 1.98", "H's_wavenumbers_cm⁻¹": [1438, 770, 658], "trapped_electrons'_Kohn–Sham_level_eV": {"r²SCAN": -0.3, "HSE06": -0.88, "DD-PBE0": -1.49, "HISS": -1.47, "HSE06, relaxed": -0.95}, "formation_energy_eV": {"r²SCAN": 4.57, "HSE06": 4.2, "DD-PBE0": 3.92, "HISS": 4.24, "HSE06, relaxed": 4.18}, "of_which_the_images'_correction_in_r²SCAN_eV": 0.09, "to_add_for_a_free_energy_eV": {"note": "Those two gases can't be in equilibrium together. In H₂, water sets a far lower potential for O, which wasn't calculated."}}], "level_(+1/−1)_from_the_conduction_edge_eV": {"r²SCAN": 1.06, "HSE06": 0.9, "DD-PBE0": 0.62, "HISS": 0.59, "HSE06, relaxed": 0.86}, "that_level_with_the_lower_forms_one_hop_away_eV": {"r²SCAN": 1.36, "HSE06": 1.19, "DD-PBE0": 0.9, "HISS": 0.7}, "stable_charge_at_the_conduction_edge,_before_any_hop": {"r²SCAN": "+1", "HSE06": "+1", "DD-PBE0": "+1", "HISS": "+1", "HSE06, relaxed": "+1"}, "those_methods_agree_on_it": true, "formation_energy_of_this_site's_vacancy_with_no_H,_before_any_settling_elsewhere,_by_charge_eV": {"+2": {"r²SCAN": 1.15, "HSE06": 1.37, "DD-PBE0": 1.93, "HISS": 2.61, "HSE06, relaxed": 1.45}}, "energy_of_filling_it_from_H₂,_for_each_H,_with_electrons_at_the_conduction_edge_eV": {"from charge +2 to +1": {"r²SCAN": 1.29, "HSE06": 1.04, "DD-PBE0": 0.76, "HISS": 0.44, "HSE06, relaxed": 1.02}}, "repeats": [{"method": "Exact exchange with RPA correlation in our DFT code, on r²SCAN's orbitals, with a screening cutoff of 200 eV and at the same k-point and structures. The program warns of so coarse a mesh, but in one InGaZnO₄ cell a 2×2×2 one moved a level and two barriers by under 0.01 eV (about 1% of a barrier). The gap and the edge are G₀W₀'s, on r²SCAN, with a 2×2×2 mesh and a screening cutoff of 100 eV, and the images' correction is r²SCAN's.", "cell's_gap_eV": 2.04, "level_(+1/−1)_from_the_conduction_edge_eV": 0.61}], "notes": ["At charge 0, in r²SCAN, HSE06 and relaxed HSE06, the highest filled level lies over the conduction edge or within 0.6 eV of it, so in a larger cell the band may take its electrons."], "note_on_the_runs": "A run of rough relaxations has up to four, with the time of all and the steps of the longest.", "run_times": ["rough r²SCAN relaxations of a search, in our DFT code, 20 runs (174 atoms): 60 to 654 s each on 8 vCPUs (AMD EPYC, Intel Xeon).", "relaxations with a learned potential, and not DFT (174 atoms): 6 s on one shared H100.", "rough r²SCAN relaxations of a search, in our DFT code, 21 runs (174 atoms): 95 to 2,119 s each on 4 vCPUs (AMD EPYC, Intel Xeon).", "r²SCAN relaxation and single point, in our DFT code, 3 runs (174 atoms): 215 to 1,485 s each on 8 vCPUs (AMD EPYC, Intel Xeon).", "single points in HSE06, DD-PBE0, HISS, with the search for lower states, in our DFT code, 2 runs (174 atoms): 43 to 48 s each on one H200.", "HSE06 relaxation and single point, in our DFT code, 2 runs (174 atoms): 23 to 25 s each on one H200.", "r²SCAN force constants by finite differences, in our DFT code, 3 runs (174 atoms): 197 to 303 s each on 8 vCPUs (AMD EPYC).", "single points in HSE06, DD-PBE0, HISS, with the search for lower states, in our DFT code, 2 runs (174 atoms): 42 to 120 s each on one H100.", "HSE06 relaxation and single point, in our DFT code, 2 runs (174 atoms): 25 to 60 s each on one H100.", "the molecule O₂ in each method, in our DFT code (2 atoms): 76 s on one H200.", "the molecule H₂ in each method, in our DFT code (2 atoms): 63 s on one H200.", "single point with r²SCAN, then GW, in our DFT code (174 atoms): 41 s on one H200.", "single point with r²SCAN, then the RPA, in our DFT code (174 atoms): 102 s on one H200.", "single point with r²SCAN, then the RPA, in our DFT code (174 atoms): 333 s on one H100.", "rough r²SCAN relaxations of a search, in our DFT code (174 atoms): 8 s on one H200.", "r²SCAN relaxation and single point, in our DFT code (174 atoms): 17 s on one H200.", "single points in r²SCAN, HSE06, DD-PBE0, HISS, with the search for lower states, in our DFT code (174 atoms): 135 s on one H200.", "single points in HSE06, with the search for lower states, in our DFT code (174 atoms): 39 s on one H200."]}